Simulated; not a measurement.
{"material": "amorphous SiO₂/largely crystalline HfO₂ with an oxide layer of 75% Te and 25% Ga", "family": "dipole layers between amorphous silica and largely crystalline hafnia", "design": {"dopant": "Ga", "codopant": "Te", "share": 75}, "added_cations_1e14_per_cm2": {"Ga": 1.81, "Te": 5.44}, "method": "Learned potentials made this structure. NEP89 quenched the two films, and PET-MAD relaxed them, and then, with every mass set to 25 u, melted the middle of the stack at 5000 K, held it at 3200 K for 4.5 ps, cooled it to 1400 K in 9 ps and then to 100 K, and relaxed it. r²SCAN at 500 eV (PAW, Γ point, dipole correction) then relaxed it for up to 12 steps, towards 0.12 eV/Å. Atoms tagged 0 stayed where the potentials put them, and those tagged 2 moved as one body. The undoped stacks' and crystalline oxides' values were calculated beforehand in the DFT code, with the same PAW files. A threshold shift is the vacuum step of a blank, which is the same stack with a layer of HfO₂, less this stack's.", "check_against_measurements": "This method missed its check: for six elements, differences between mean shifts were 0.32 V off, where 0.25 was allowed and predicting no change gives 0.44. That supports a large change's direction, and not its size. The other quantities are unchecked. No measured shift was compared for Ga. No measured shift was compared for Te.", "limits": "There is no silicon channel, gate metal or fixed charge, and the layer was put at the interface by hand. The potentials have no explicit long-range electrostatics. PET-MAD's energies favour large dipoles more than r²SCAN's do, so it probably exaggerates differences between layers. The slab's free faces can set its gap. The melt's height is fixed by an assumed volume for each oxide, which the added thickness mostly repeats.", "note": "This is one small glass. Its step scatters from glass to glass by 0.6 to 1.2 V, depending on the layer, so only the mean of many is a prediction. A state's shares are as the DFT code divides it among the atoms, and another division would give other shares.", "zero_of_the_shifts": "The blank only adds HfO₂ to HfO₂, which should shift nothing, yet its vacuum step lies 0.26 ± 0.05 V from that of the stack with no layer, for an unknown cause. So the zero of these shifts is unsure by about that much, and those from the blank were mostly more negative than the measured ones.", "threshold_shift_of_all_cells_V": {"mean": -0.64, "standard_error": 0.068, "cells": 127, "mean_from_the_stack_with_no_layer": -0.374}, "r2SCAN": {"vacuum_step_hafnia_less_silica_eV": -0.776, "slab_gap_eV": 3.504, "highest_filled_state_shares": {"O": 0.82, "Si": 0.0, "Hf": 0.04, "Te": 0.13, "Ga": 0.0}, "lowest_empty_state_shares": {"O": 0.44, "Si": 0.01, "Hf": 0.04, "Te": 0.52, "Ga": 0.0}, "threshold_shift_V": -0.278, "largest_force_left_eV_per_angstrom": 0.289, "dopants": {"Ga": {"effective_coordination_number": 4.62, "oxygen_bond_angstrom": 1.914, "share_of_its_oxygens_on_Si": 0.0, "share_of_its_oxygens_on_Hf": 0.89}, "Te": {"effective_coordination_number": 3.52, "oxygen_bond_angstrom": 1.942, "share_of_its_oxygens_on_Si": 0.25, "share_of_its_oxygens_on_Hf": 0.65}}, "Si_O_Si_bridges": 45, "oxygens_on_one_Si": 6, "O_O_bonds": 0}, "structure_from_the_learned_potentials": {"cell_angstrom": [10.5, 10.5, 30.0], "elements": "O Si O O O Si Si Si Si O O Si O O Si O O Si O O O Si O O O O O Si Si Si O O O O O Si O Si O Si O O O Si Si O O O Si Si O O Si O Si O O O O O O Si O O Si O O O O O O Si Hf O O Hf O Hf O Hf O O Hf O Hf O O O O O Hf Hf Hf O O Hf O O O Hf O Hf O Hf O O O O Hf Hf Hf Hf O Hf O O O Hf O O O O O Hf O Hf O O O O Hf O O O O Hf O O O O O Hf O O O O O O Te O O O O O O Te O Te O Te O Ga Te Ga O Te O", "tags": "00010110100001111010110111100011010001011100000110011110100001100101011122221121112222111111222122112222111122111222211221212211111221112122221111111111111111111111111", "positions_angstrom": [[9.705, 2.914, 5.392], [5.353, 4.503, 6.802], [2.316, 9.972, 5.916], [6.187, 3.559, 10.621], [0.91, 6.389, 7.732], [9.299, 6.183, 12.046], [6.711, 9.746, 11.208], [0.956, 6.766, 6.133], [1.703, 7.119, 11.736], [6.154, 0.969, 7.998], [7.594, 1.298, 5.83], [10.492, 2.656, 8.542], [0.578, 3.699, 7.446], [7.398, 8.541, 10.396], [4.904, 2.613, 10.964], [1.579, 7.293, 10.125], [2.0, 10.161, 10.42], [9.18, 1.547, 6.168], [5.61, 10.185, 10.107], [6.654, 5.392, 6.423], [1.183, 3.654, 11.778], [1.912, 10.003, 12.034], [1.204, 1.643, 8.92], [0.346, 10.306, 12.48], [0.536, 3.852, 19.063], [5.477, 1.572, 12.01], [9.256, 4.572, 12.158], [7.882, 5.614, 7.428], [3.874, 9.891, 6.453], [2.011, 6.292, 8.918], [0.262, 6.773, 12.356], [6.35, 6.194, 10.083], [5.508, 2.968, 6.285], [2.672, 5.858, 12.035], [10.183, 0.298, 5.819], [0.75, 9.684, 6.382], [4.953, 0.424, 5.75], [7.644, 7.133, 9.727], [9.308, 1.839, 7.767], [2.468, 4.459, 11.223], [9.947, 0.124, 10.079], [3.755, 3.579, 11.543], [0.666, 5.363, 5.31], [6.073, 1.426, 6.432], [3.725, 6.947, 6.615], [9.153, 5.271, 6.584], [5.13, 4.514, 8.424], [2.238, 4.844, 9.644], [10.117, 3.409, 11.45], [10.303, 4.247, 6.125], [4.221, 5.457, 6.158], [9.931, 3.403, 9.847], [0.895, 0.107, 9.327], [8.034, 0.015, 11.812], [6.314, 4.678, 9.504], [3.804, 10.355, 8.017], [9.62, 2.009, 12.042], [2.442, 7.147, 5.679], [4.506, 8.368, 6.378], [0.769, 9.697, 8.015], [0.193, 8.203, 5.916], [8.896, 7.168, 14.725], [5.797, 9.438, 12.53], [7.91, 7.113, 8.079], [4.909, 0.551, 8.967], [2.245, 8.466, 12.42], [7.689, 4.542, 8.65], [4.288, 1.876, 9.656], [3.37, 6.848, 8.212], [3.032, 0.454, 12.727], [8.932, 6.55, 10.521], [9.578, 0.452, 11.622], [0.869, 6.553, 24.252], [0.861, 2.551, 22.684], [0.869, 5.076, 22.868], [4.367, 1.299, 24.264], [9.672, 6.441, 20.52], [4.309, 7.305, 20.571], [2.619, 5.402, 24.684], [2.426, 10.251, 19.481], [3.831, 4.372, 15.823], [1.751, 5.524, 17.171], [6.117, 3.962, 23.158], [6.119, 0.151, 24.69], [0.866, 1.296, 24.264], [7.865, 10.33, 22.87], [6.227, 8.978, 21.019], [7.84, 0.812, 19.099], [3.016, 8.975, 20.93], [5.59, 2.966, 18.663], [4.437, 2.775, 17.002], [4.316, 9.772, 16.526], [7.868, 6.552, 24.254], [4.364, 7.8, 22.676], [0.867, 10.331, 22.862], [9.62, 10.171, 19.332], [2.616, 2.593, 24.638], [7.862, 2.552, 22.678], [9.744, 9.826, 17.189], [7.843, 7.557, 20.603], [6.12, 7.842, 24.632], [7.867, 1.301, 24.262], [4.368, 10.327, 22.875], [2.617, 3.961, 23.162], [8.001, 3.821, 19.221], [7.529, 6.41, 18.894], [3.905, 7.595, 16.373], [9.606, 3.653, 21.114], [6.117, 9.214, 23.16], [9.616, 9.217, 23.148], [6.768, 7.656, 17.493], [6.174, 10.108, 19.314], [6.218, 3.394, 15.826], [4.368, 6.547, 24.259], [2.611, 7.845, 24.629], [9.61, 2.597, 24.64], [7.863, 7.802, 22.669], [0.802, 2.33, 20.556], [2.429, 3.792, 21.015], [9.618, 5.407, 24.682], [4.367, 5.076, 22.869], [9.61, 1.164, 20.818], [9.618, 7.848, 24.619], [2.396, 4.728, 19.264], [4.364, 2.548, 22.679], [2.616, 9.213, 23.154], [6.133, 6.333, 20.908], [4.039, 1.157, 16.034], [4.324, 0.372, 18.802], [1.04, 7.793, 16.144], [6.231, 4.928, 19.306], [9.619, 0.153, 24.68], [6.118, 5.401, 24.682], [9.416, 8.98, 21.035], [2.976, 3.096, 18.269], [7.919, 2.288, 20.558], [2.613, 0.15, 24.683], [6.052, 3.668, 21.036], [7.867, 5.08, 22.867], [0.87, 7.802, 22.665], [6.114, 2.593, 24.633], [9.616, 3.964, 23.163], [5.076, 8.147, 18.877], [6.202, 9.617, 17.13], [4.244, 9.372, 14.609], [5.897, 5.733, 17.18], [2.439, 9.587, 17.389], [8.36, 6.803, 13.226], [4.557, 2.34, 20.476], [0.776, 0.9, 19.006], [6.015, 1.131, 20.808], [9.641, 8.628, 14.62], [4.27, 5.506, 19.355], [7.692, 7.281, 15.769], [2.232, 6.533, 20.354], [4.85, 0.341, 13.507], [2.529, 1.191, 20.846], [2.407, 7.532, 17.483], [9.568, 5.672, 17.758], [0.076, 4.8, 16.512], [9.942, 5.918, 15.081], [0.696, 7.532, 20.74], [5.524, 5.077, 15.416], [9.517, 4.856, 19.556], [0.827, 8.822, 19.395], [0.357, 9.568, 15.761], [7.876, 8.789, 18.918]]}, "structure_after_r2SCAN": {"cell_angstrom": [10.5, 10.5, 30.0], "elements": "O Si O O O Si Si Si Si O O Si O O Si O O Si O O O Si O O O O O Si Si Si O O O O O Si O Si O Si O O O Si Si O O O Si Si O O Si O Si O O O O O O Si O O Si O O O O O O Si Hf O O Hf O Hf O Hf O O Hf O Hf O O O O O Hf Hf Hf O O Hf O O O Hf O Hf O Hf O O O O Hf Hf Hf Hf O Hf O O O Hf O O O O O Hf O Hf O O O O Hf O O O O Hf O O O O O Hf O O O O O O Te O O O O O O Te O Te O Te O Ga Te Ga O Te O", "tags": "00010110100001111010110111100011010001011100000110011110100001100101011122221121112222111111222122112222111122111222211221212211111221112122221111111111111111111111111", "positions_angstrom": [[9.705, 2.914, 5.392], [5.353, 4.503, 6.802], [2.316, 9.972, 5.916], [6.214, 3.477, 10.619], [0.91, 6.389, 7.732], [9.173, 6.108, 12.06], [6.688, 9.693, 11.208], [0.956, 6.766, 6.133], [1.523, 7.064, 11.765], [6.154, 0.969, 7.998], [7.594, 1.298, 5.83], [10.492, 2.656, 8.542], [0.578, 3.699, 7.446], [7.382, 8.489, 10.409], [4.904, 2.584, 11.029], [1.492, 7.228, 10.145], [1.951, 10.121, 10.429], [9.18, 1.547, 6.168], [5.624, 10.185, 10.102], [6.654, 5.392, 6.423], [1.24, 3.436, 11.672], [1.834, 9.919, 12.04], [1.204, 1.643, 8.92], [0.267, 10.217, 12.479], [-0.473, 3.201, 19.072], [5.352, 1.554, 12.154], [9.375, 4.516, 12.187], [7.882, 5.614, 7.428], [3.874, 9.891, 6.453], [2.011, 6.292, 8.918], [0.051, 6.878, 12.404], [6.317, 6.15, 10.081], [5.508, 2.968, 6.285], [2.416, 5.754, 12.099], [10.183, 0.298, 5.819], [0.75, 9.684, 6.382], [4.953, 0.424, 5.75], [7.615, 7.084, 9.726], [9.308, 1.839, 7.767], [2.441, 4.402, 11.197], [9.914, 0.125, 10.062], [3.808, 3.659, 11.533], [0.666, 5.363, 5.31], [6.073, 1.426, 6.432], [3.725, 6.947, 6.615], [9.153, 5.271, 6.584], [5.13, 4.514, 8.424], [2.253, 4.837, 9.63], [10.146, 3.33, 11.436], [10.303, 4.247, 6.125], [4.221, 5.457, 6.158], [9.901, 3.381, 9.842], [0.873, 0.107, 9.329], [7.993, -0.019, 11.809], [6.312, 4.627, 9.514], [3.804, 10.355, 8.017], [9.594, 1.958, 12.045], [2.442, 7.147, 5.679], [4.506, 8.368, 6.378], [0.769, 9.697, 8.015], [0.193, 8.203, 5.916], [8.214, 6.813, 14.701], [5.751, 9.389, 12.51], [7.91, 7.113, 8.079], [4.909, 0.551, 8.967], [2.156, 8.385, 12.416], [7.689, 4.542, 8.65], [4.288, 1.846, 9.711], [3.37, 6.848, 8.212], [2.959, 0.362, 12.734], [8.873, 6.434, 10.511], [9.538, 0.405, 11.612], [-0.17, 5.852, 24.25], [-0.178, 1.85, 22.682], [-0.17, 4.375, 22.866], [3.328, 0.598, 24.263], [8.637, 5.77, 20.36], [3.31, 6.67, 20.543], [1.58, 4.701, 24.682], [1.418, 9.613, 19.509], [2.559, 4.11, 15.781], [0.602, 5.181, 17.437], [5.077, 3.261, 23.156], [5.08, -0.55, 24.689], [-0.174, 0.595, 24.262], [6.826, 9.628, 22.868], [5.182, 8.28, 21.017], [6.778, 0.14, 19.169], [1.965, 8.34, 20.951], [4.557, 2.495, 18.367], [3.376, 2.403, 16.819], [3.473, 9.246, 16.238], [6.828, 5.851, 24.253], [3.325, 7.098, 22.675], [-0.172, 9.63, 22.861], [8.575, 9.547, 19.405], [1.577, 1.892, 24.637], [6.823, 1.851, 22.677], [8.611, 9.475, 17.248], [6.803, 6.835, 20.586], [5.08, 7.141, 24.63], [6.827, 0.599, 24.261], [3.329, 9.626, 22.874], [1.578, 3.259, 23.161], [6.975, 3.116, 19.183], [6.436, 5.721, 18.816], [2.665, 7.276, 15.968], [8.56, 2.998, 21.096], [5.078, 8.513, 23.158], [8.577, 8.516, 23.147], [5.912, 7.054, 17.402], [5.125, 9.447, 19.356], [4.915, 3.15, 15.428], [3.329, 5.846, 24.258], [1.572, 7.144, 24.628], [8.57, 1.895, 24.639], [6.824, 7.101, 22.668], [-0.266, 1.736, 20.582], [1.356, 3.145, 21.01], [8.579, 4.706, 24.68], [3.327, 4.375, 22.867], [8.568, 0.503, 20.858], [8.578, 7.146, 24.618], [1.382, 4.128, 19.272], [3.325, 1.847, 22.677], [1.577, 8.512, 23.153], [5.099, 5.682, 20.904], [3.154, 0.65, 15.983], [3.315, -0.072, 19.074], [-0.096, 7.469, 16.497], [5.179, 4.197, 19.323], [8.579, -0.549, 24.678], [5.078, 4.699, 24.681], [8.448, 8.248, 21.036], [1.89, 2.608, 18.07], [6.836, 1.653, 20.584], [1.573, -0.551, 24.681], [5.139, 3.0, 21.015], [6.828, 4.378, 22.865], [-0.17, 7.1, 22.664], [5.075, 1.892, 24.632], [8.576, 3.263, 23.162], [4.006, 7.583, 18.849], [5.19, 9.009, 17.169], [4.085, 9.054, 14.422], [4.736, 5.442, 16.908], [1.642, 9.136, 17.434], [8.003, 6.542, 13.102], [3.389, 1.532, 20.492], [-0.208, 0.26, 19.111], [4.958, 0.465, 20.883], [8.853, 8.34, 14.67], [3.254, 4.922, 19.306], [6.953, 6.832, 15.69], [1.204, 5.928, 20.333], [4.727, 0.164, 13.539], [1.621, 0.599, 20.885], [1.534, 7.114, 17.476], [8.392, 4.748, 17.538], [-0.752, 4.304, 16.405], [9.263, 5.582, 15.077], [-0.36, 6.889, 20.698], [4.176, 4.841, 15.186], [8.472, 4.163, 19.429], [-0.178, 8.185, 19.324], [-0.602, 9.234, 15.984], [6.879, 8.123, 18.954]]}, "run_times": ["melt and quench of 2 cells with the learned potential PET-MAD, 64 runs (167 atoms): 2,304 to 5,700 s each on 4 vCPUs (AMD EPYC, Intel Xeon).", "r²SCAN relaxation, 128 runs (167 atoms): 124 to 1,288 s each on 16 vCPUs (AMD EPYC, Intel Xeon).", "HSE06 single point, 3 runs (167 atoms): 437 to 602 s each on 16 vCPUs (AMD EPYC)."]}